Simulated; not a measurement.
{"film": "W", "face": "W(110)", "precursor": "W((CH3)3CN)2(N(CH3)2)2", "co_reactants": ["chd"], "abbreviations": {"chd": "1,3-cyclohexadiene, C6H8"}, "about": "A calculated cycle of thermal atomic layer deposition (ALD), in growth on one face of the film itself, so it says nothing of nucleation on another material. Its values are calculated, and use a measurement only where they say so. The precursor and the process may never have been tried, and volatility wasn't calculated. * marks an adsorbed species, (g) a gas and (s) a solid. Formulas show which atoms are joined, and no multiple bonds.", "caveat": "In rev-vdW-DF2's tests of this slab with Cl, CO and an adatom, a finer k-mesh than the energies' moved an energy of adsorption by up to 0.04 eV (2.1%), a wider cell (where the site was the same) by 0.010 eV (0.5%), and more held layers by 0.02 eV (0.8%), where the percentages are of those energies' mean size.", "series": ["Thermal ALD on W(110) with chd, in which the metal's precursor changes", "Thermal ALD on W(110) from W((CH3)3CN)2(N(CH3)2)2, in which the co-reactant changes", "Thermal ALD from W((CH3)3CN)2(N(CH3)2)2 and chd, in which the film or its face changes"], "conditions": "W((CH3)3CN)2(N(CH3)2)2 at 10 Pa for 2 s, then chd at 100 Pa for 10 s, each followed by 5 s in vacuum.", "method": {"slab": "The slab was cut from the crystal at rev-vdW-DF2's lattice (a = 3.172 Å), and is 6.7 Å thick, with its lowest 50% of atoms held.", "dft": "Plane-wave PAW DFT in our DFT code. Each adsorbed fragment and each step was calculated alone on a slab about 11 to 14 Å wide. Learned potentials proposed poses and paths, and rev-vdW-DF2 gave the structures and the adsorbates' harmonic vibrations. r²SCAN+rVV10, optB88-vdW and RPBE are single points on those. optB88-vdW is close kin to rev-vdW-DF2, so their agreement shows little. RPBE has no dispersion, and can leave a molecule unbound on those structures, which acts as a false barrier to its landing, so its kinetics means little for bulky precursors.", "network": "The steps were listed by rule: the loss of each ligand, the scissions of small fragments, chosen transfers of H and of ligands, and the ways to volatile products. A step outside that list may be faster. A metal complex or silane that any of our cycles doses is taken only in the pose in which it lands, even where a step makes it on the face. Some have a form that is lower by 0.2 to about 2 eV, so such a step can be far too slow. A larger ligand breaks down only by the one or two routes that a rough search with the learned potential PET-MAD found easiest, and takes H in one order. That choice matters: for one Ru precursor, adding other cycles' carbon fragments cut the growth 7 to 600 times, and the precursor's own deposition thousands of times.", "rates": "Harmonic transition-state theory, on the adsorbates' own modes less a saddle's lowest, with those under 50 cm⁻¹ raised to that, and ideal gases with their full entropy. There's no tunnelling, and equivalent paths count once. Diffusion and a molecule's landing in its adsorbed state are assumed to have no barrier. An atom joins or leaves a solid, with no barrier, as a bare adatom. On a flat face a lone one usually lies well above the solid, so the last ligand may leave more easily at a real step or island. A metal atom can also do so with one of the face's O, as at a kink, and in a further run with one halogen. Either can give etching, which may or may not be real. Where DFT's layers of a compound film's own elements, or of Al or Zn, gather into islands, atoms also pass straight between those and the solids, which can speed etching as well as growth, though a step's values are a lone adatom's. Other atoms first have to leave theirs.", "simulation": "Our own mean-field rate equations, with 15 sites a nm² and nothing fitted to measurements, ran from the clean face for up to 100 cycles. Residues can go on building up for thousands, so even a growth that isn't marked as still changing may later fall, or stop. By-products never return, one with a metal, Si or B but no C or H leaves no faster than its vapour pressure in that functional allows (where it isn't also a reactant, and the calculated solids and 100 Pa of O2 can make it up; RPBE's is often many powers of ten above the others', and can give false etching), and the face keeps its structure. In a cycle, residues stay on top and block the face, and a solid that their chemical potentials favour is only noted. The precursor was also run by itself, on the steps that all its cycles on this face share, and once more with its metal's carbides, nitrides, oxides and phosphides free to grow and one atomic layer of the film within reach. Any carbon of its own can also become graphite, with no barrier, in a third such run, and in no other. In those three its own O, and its N except on a nitride, are crowded as its other fragments are. No other solid has a surface of its own, so the model can miss the growth of an oxide that ends a real window. The cycles ended sooner only where they repeated exactly, or were very slow to integrate. Any others are marked as still changing if their deposit varied by over 5% plus 0.005 atoms a nm² in the last 30, unless they swing. A swing's mean can depend on the time steps. Bare foreign adatoms that are under 1e-20 a site name no solid, unless the face also holds islands of them, or bare carbon chains.", "crowding": "A fragment's binding weakens as in DFT's layers of it, or of one with the same two or more atoms other than H, and steeply beyond the densest, which a small cell can make too sharp for a large ligand. Any other, and NH3, is raised by the layer's spreading pressure times its van der Waals footprint, and if it's volatile by at most its binding. Any attraction in DFT's layers is left out, unless single atoms gather into islands. A gas with a calculated vapour pressure counts as volatile above 1e-4 Pa, a sharp switch that can itself start or stop the growth. Only this cycle's own layers lend their curves, so another cycle on this face may crowd the same fragment differently. A molecule that may lie on top of the layer takes almost no room, so one that evaporates slowly can pile up past a layer. A metal complex's saddle is raised as its reactants are, and any other by the mean of its two sides. There are no hydrogen bonds between unlike species, so NH3 and H2O are hindered too much. In 5678 of our rev-vdW-DF2 calculations of a fragment or a saddle in a layer of another, made after this rule was chosen, the mean rise was 0.52 eV, and 0.80 eV by this rule, whose mean error was 0.50 eV (77% of the rises' mean size). 40% of those layers were of O, CO, Cl or F, and 75% on pure metals. A full layer can jam, since a step's products need their whole size in it, which can give a false lack of growth. Growth can be very sensitive to those sizes: making one residue 7% smaller cut one cycle's a hundredfold, and giving fragments that differ only in H their own sizes, in place of one, moved some onsets by over 200 K, in several functionals alike. The model also assumes that H crowds only H, that bare metal atoms crowd only each other, that a co-reactant's own O, N, halogen, Si, B, Al or Zn species crowd only each other (but for O beside a halide or oxide precursor), and that all the rest crowd each other. In DFT's layers those groups do crowd each other. The assumption stands in for a real layer's defects and for reactions on top of it, so the groups' amounts can add up to more than a real face holds. One further run has a single group. Where a layer was calculated in two cells, and its lone fragment binds more strongly in the wider one than in the narrower, that gain is left out, as is any smaller repulsion."}, "checks_against_measurements": ["This model missed our pass mark against published processes (70% of each outcome right, and temperatures within 50 K, better than guessing their median and 75% in order). So did an earlier version, whose cases guided its changes. It ran at its own doses, on flat faces, and is fitted to no case, but wasn't built blind to any. Growth counted, self-limited or not, at any temperature that the paper tried, unless one foreign solid stayed favoured. The figures are rev-vdW-DF2's. Its new cases are too few for a pass. Of 6 processes that grew the metal, it grew it in 3, but all of those are just old cases with one more dose. In 6 that grew an oxide or a nitride, it grew no metal, but nothing else either. For 7 precursors, its temperatures of decomposition were a mean 219 K from the published ones (42% of the absolute temperature; +162 K with its sign), or 120 K (23%; +40 K) if their carbon can become graphite, against 85 K for guessing their median. Many of the published ones are only upper bounds, and one is disputed. On the old cases, which are no test of the changes, it grew the metal in 19 of the 24 that did (RPBE in 4, and rev-vdW-DF2 in 2 if every adsorbate crowds every other), and wrongly in 3 of the 11 that didn't. It was off by 78 K (16%; +58 K) in 18 lowest reported temperatures of growth, against 47 K for guessing, and by 267 K (50%; +255 K) in 8 of decomposition, or 126 K (24%; +37 K) with graphite, against 86 K. Temperatures outside 50 to 650 °C count as those ends, and without graphite 9 of the 15 precursors didn't decompose below 650 °C. Most of the processes that grew the metal burn the ligands of Ru, Rh or Ir, and none confirms the model's growth from a chloride, or of a silicide or an aluminide.", "The model also missed our pass mark on published processes for Co, Cu, Ni, Pt, W and four nitrides, with no silicide or aluminide among them. They were listed beforehand, but the model was then changed after runs on closely related cycles, and a few weren't calculated. In rev-vdW-DF2 it grew the metal in 13 of 15 that did (7 if every adsorbate crowds every other, and 4 in RPBE), though two of those were only a Cu precursor's own decomposition. The count stayed at 13 until more of nitrogen's steps were added, which made it 14, but that came after these results had been seen, so the gain is no test. It grew the metal in just 2 of 12 more that had been set aside as poorer tests. It grew a conducting nitride in 2 of 10 that did, and only from 450 °C. Of 28 that gave an oxide, another nitride or nothing, it wrongly grew the conductor in 11 (4 with that crowding), and nothing in 14. With O₂ or O₃ as the only co-reactant, all 12 processes of Co, Cu, Ni and W really gave oxides, but it gave the metal in 7. It was off by a mean 122 K (23% of the absolute temperature; +89 K with its sign) in 11 lowest reported temperatures of growth, most of all on the nitrides, against 79 K for guessing their median. In 11 temperatures of decomposition, many only bounds and none on Cu or Ni, it was off by 264 K (51%; +264 K), or 135 K (26%; +84 K) with graphite, against 66 K. Those figures count as 650 °C the 2 that didn't grow below that, and the 7 that didn't decompose (1 with graphite).", "Against the tabulated enthalpies of 26 whole reactions of 12 precursors (halides, carbonyls and RuO₄), for each molecule of precursor, the mean absolute error was 1.57 eV (47% of the mean size) in rev-vdW-DF2, 1.59 (47%) in r²SCAN+rVV10, 1.94 (57%) in optB88-vdW and 1.76 (52%) in RPBE. Every one was too far uphill in every method, so the methods' spread doesn't show this error. VASP repeated three of them in all but RPBE, and was a further 0.05 to 0.36 eV uphill (2% to 13% of the error). In rev-vdW-DF2, 93 differences between them of over 0.3 eV (5.1 on average) were 15% off, and 95% had the right sign. So rev-vdW-DF2 missed our pass mark (0.5 eV and 15%). For 3 that burn two precursors' ligands, the mean absolute error was 5.53 eV (8.9% of the mean size) in rev-vdW-DF2, 4.46 (7.1%) in r²SCAN+rVV10, 5.67 (9.1%) in optB88-vdW and 4.88 (7.8%) in RPBE. So rev-vdW-DF2 missed our pass mark (the same).", "Against 15 barriers of small molecules on Ru, Rh, Ir and NiAl, derived from measurements (three are those of functionals that match molecular beams, one of them RPBE), the mean absolute error was 0.41 eV (46% of the mean size) in rev-vdW-DF2, 0.50 (55%) in r²SCAN+rVV10, 0.35 (39%) in optB88-vdW and 0.16 (18%) in RPBE. On average rev-vdW-DF2 put the 7 from the gas 0.56 eV (77%) too low, the 5 splittings on the surface 0.29 eV (31%) too low and the 3 recombinations 0.28 eV (22%) too high. In rev-vdW-DF2, 29 differences between them of over 0.2 eV (0.87 on average) were 58% off, and 86% had the right sign. So rev-vdW-DF2 missed our pass mark (0.2 eV and 25%, with differences under 50% off and 85% right in sign). RPBE met it. Trends between faces are barely tested. No measured case had a halogen, a precursor or a large ligand, or was on Mo or a silicide.", "Against 9 binding energies of H, O and small molecules on Ru, Rh and Ir, derived from measurements, the mean absolute error was 0.33 eV (29% of the mean size) in rev-vdW-DF2, 0.49 (43%) in r²SCAN+rVV10, 0.33 (29%) in optB88-vdW and 0.29 (25%) in RPBE. In rev-vdW-DF2, all of them were too strong. RPBE's error is mostly that of NH₃ and two alkanes, which it binds too weakly or not at all. In rev-vdW-DF2, 7 differences between them of over 0.2 eV (0.61 on average) were 25% off, and 100% had the right sign. So rev-vdW-DF2 missed our pass mark (0.2 eV and 25%, with differences under 50% off and 85% right in sign). Trends between faces are barely tested. No measured case had a halogen, a precursor or a large ligand, or was on Mo or a compound."], "this_network": {"fragments": 97, "steps": {"with a saddle": 132, "with no saddle on their lowest proposed path": 3, "with an estimated top": 2}, "layers": 13}, "how_steps_are_given": "Each functional's list is the reaction energy and the barrier (electronic, in eV), and log10 of the rate constant per second at 200, 300 and 400 °C. All are for the bare face, and count from reactants that lie apart, so crowding changes them. A rate is the constant times each reactant's coverage, and a landing's is for one site at its dose's pressure. The bonds and the prefactor are rev-vdW-DF2's, and the prefactor goes with the electronic barrier at 300 °C. The lists of fastest steps rank only scissions, chosen transfers and desorption, and not additions or most other reverse steps, which may be faster.", "cycle": {"simulation": "rev-vdW-DF2's at 400 °C", "outcome": "no growth of W, with solid WC favoured", "route": "A closed route for one unit of film, which doesn't run at any useful rate. It's pieced together from the commonest steps in any of that simulation's cycles, with a preference for taking up a co-reactant and for ordinary by-products.", "net": {"reaction": "W((CH3)3CN)2(N(CH3)2)2(g) + 5 chd(g) → W(s) + 5 cyclo[CH2CH2CH2CH2CHCH](g) + 2 CH3C(CH2)CH3(g) + 4 HCN(g)", "electronic energy, and free energy at 200, 300 and 400 °C with each gas at 1 bar, in eV": {"rev-vdW-DF2": [2.71, -1.16, -1.9, -2.63], "r²SCAN+rVV10": [2.71, -1.16, -1.9, -2.63], "optB88-vdW": [2.79, -1.09, -1.83, -2.56], "RPBE": [1.36, -2.52, -3.26, -3.99]}, "agreement": "The functionals agree on the sign at 300 °C, where they differ by up to 1.43 eV, or 64% of its mean size.", "by_other_methods": {"about": "Enthalpy at 298 K, partly from measurement. The gases and the solid's free atoms are in each method, in Gaussians, with rev-vdW-DF2's vibrations. The atoms condense by their elements' measured enthalpies of sublimation (CRC Handbook, 2000), and a compound forms from its elements in rev-vdW-DF2. It has no spin–orbit coupling, whose lowering of a heavy atom would put deposition further downhill. No rate or simulation uses it. Against the tabulated enthalpies of 12 reductions of gaseous halides and oxides by H₂, the mean absolute error was 0.46 eV (20% of the mean size) in ωB97M-V, 0.55 (23%) in ωB97M(2) and 0.35 (15%) in CCSD(T). So ωB97M-V missed our pass mark (0.5 eV and 15%). On the 26 reactions by which the slabs' methods were checked, the mean absolute error was 0.72 eV (21% of the mean size) in ωB97M-V, 0.85 (25%) in ωB97M(2) and 0.32 (9.4%) in CCSD(T). On the 3 that burn ligands, the mean absolute error was 1.68 eV (2.7% of the mean size) in ωB97M-V, 1.68 (2.7%) in ωB97M(2) and 0.32 (2.1%) in CCSD(T) (on the 1 that gave a value). No scored case had Rh or Ir.", "enthalpy_at_25_°C_eV": {"ωB97M-V": 0.73, "ωB97M(2)": 1.49}}}, "doses": [{"dose": "W((CH3)3CN)2(N(CH3)2)2", "sum": "W((CH3)3CN)2(N(CH3)2)2(g) → W(s) + 2 CH3C(CH2)CH3(g) + 2 C2* + 14 H* + 4 N*", "steps": [{"step": "W((CH3)3CN)2(N(CH3)2)2(g) → W((CH3)3CN)2(N(CH3)2)2*", "rev-vdW-DF2": [-4.58, 0.0, 3.6, 3.6, 3.5], "r²SCAN+rVV10": [-5.2, 0.0, 3.6, 3.6, 3.5], "optB88-vdW": [-4.61, 0.0, 3.6, 3.6, 3.5], "RPBE": [-0.61, 0.0, -0.2, -1.4, -2.1]}, {"step": "W((CH3)3CN)2(N(CH3)2)2* → W((CH3)3CN)2(N(CH3)2)* + N(CH3)2*", "rev-vdW-DF2": [-0.97, 0.19, 12.0, 12.3, 12.5], "r²SCAN+rVV10": [-1.11, 0.18, 12.1, 12.4, 12.6], "optB88-vdW": [-0.86, 0.2, 11.9, 12.2, 12.5], "RPBE": [-1.41, 0.0, 13.0, 13.1, 13.1], "bonds_at_the_saddle": "W–N 3.57 Å", "log10_prefactor": 14.0}, {"step": "W((CH3)3CN)2(N(CH3)2)* → W((CH3)3CN)2* + N(CH3)2*", "rev-vdW-DF2": [-0.44, 0.96, 2.8, 4.5, 5.7], "r²SCAN+rVV10": [-0.4, 1.01, 2.3, 4.1, 5.3], "optB88-vdW": [-0.46, 1.0, 2.4, 4.1, 5.4], "RPBE": [-0.55, 1.39, -1.8, 0.7, 2.5], "bonds_at_the_saddle": "W–N 2.59 Å", "log10_prefactor": 12.9}, {"step": "W((CH3)3CN)2* → W(CH3C(CH2)(CH3)N)((CH3)3CN)* + H*", "rev-vdW-DF2": [-0.76, 0.68, 6.2, 7.1, 7.8], "r²SCAN+rVV10": [-1.08, 0.5, 8.2, 8.8, 9.2], "optB88-vdW": [-0.46, 0.98, 3.1, 4.5, 5.6], "RPBE": [0.06, 1.5, -2.4, 0.0, 1.7], "bonds_at_the_saddle": "C–H 1.41 Å", "log10_prefactor": 13.2}, {"step": "W(CH3C(CH2)(CH3)N)((CH3)3CN)* → W((CH3)3CN)* + CH3C(CH2)(CH3)N*", "rev-vdW-DF2": [-0.15, 0.86, 5.2, 6.9, 8.0], "r²SCAN+rVV10": [-0.23, 1.01, 3.6, 5.5, 6.9], "optB88-vdW": [-0.17, 0.74, 6.5, 7.9, 8.9], "RPBE": [-0.37, 0.4, 10.2, 10.9, 11.5], "bonds_at_the_saddle": "W–C 3.19 Å", "log10_prefactor": 14.5}, {"step": "W((CH3)3CN)* → W(CH3C(CH2)(CH3)N)* + H*", "rev-vdW-DF2": [-0.2, 0.68, 6.5, 7.6, 8.3], "r²SCAN+rVV10": [-0.3, 0.7, 6.3, 7.4, 8.2], "optB88-vdW": [-0.15, 0.75, 5.8, 7.0, 7.8], "RPBE": [-0.17, 0.72, 6.1, 7.2, 8.0], "bonds_at_the_saddle": "C–H 1.49 Å", "log10_prefactor": 13.5}, {"step": "W(CH3C(CH2)(CH3)N)* → W* + CH3C(CH2)(CH3)N*", "rev-vdW-DF2": [-0.29, 0.15, 11.0, 11.3, 11.5], "r²SCAN+rVV10": [-0.36, 0.14, 11.1, 11.4, 11.6], "optB88-vdW": [-0.22, 0.16, 10.8, 11.1, 11.4], "RPBE": [-0.25, 0.21, 10.4, 10.8, 11.0], "bonds_at_the_saddle": "W–C 2.58 Å", "log10_prefactor": 12.6}, {"step": "CH3C(CH2)(CH3)N* → CH3C(CH2)CH3* + N*", "times": "2", "rev-vdW-DF2": [-0.45, 0.71, 6.4, 7.6, 8.5], "r²SCAN+rVV10": [-0.59, 0.73, 6.2, 7.4, 8.3], "optB88-vdW": [-0.42, 0.72, 6.3, 7.5, 8.4], "RPBE": [-0.45, 0.74, 6.0, 7.3, 8.2], "bonds_at_the_saddle": "C–N 1.98 Å", "log10_prefactor": 13.9}, {"step": "CH3C(CH2)CH3* → CH3C(CH2)CH3(g)", "times": "2", "rev-vdW-DF2": [1.7, 1.7, -0.6, 2.6, 4.9], "r²SCAN+rVV10": [2.02, 2.02, -3.9, -0.1, 2.5], "optB88-vdW": [1.58, 1.58, 0.7, 3.7, 5.8], "RPBE": [0.5, 0.5, 12.2, 13.1, 13.1], "log10_prefactor": 17.6}, {"step": "N(CH3)2* → CH3NCH2* + H*", "times": "2", "rev-vdW-DF2": [-0.93, 0.49, 8.7, 9.4, 9.9], "r²SCAN+rVV10": [-1.16, 0.49, 8.6, 9.3, 9.8], "optB88-vdW": [-0.8, 0.57, 7.8, 8.7, 9.3], "RPBE": [-0.86, 0.54, 8.1, 8.9, 9.5], "bonds_at_the_saddle": "C–H 1.47 Å", "log10_prefactor": 13.7}, {"step": "CH3NCH2* → CH3NCH* + H*", "times": "2", "rev-vdW-DF2": [-0.7, 0.27, 11.2, 11.6, 11.9], "r²SCAN+rVV10": [-0.89, 0.28, 11.1, 11.5, 11.8], "optB88-vdW": [-0.64, 0.3, 11.0, 11.4, 11.7], "RPBE": [-0.67, 0.29, 11.0, 11.4, 11.7], "bonds_at_the_saddle": "C–H 1.63 Å", "log10_prefactor": 14.0}, {"step": "CH3NCH* → CH3N* + CH*", "times": "2", "rev-vdW-DF2": [-1.26, 0.59, 7.2, 8.2, 8.9], "r²SCAN+rVV10": [-1.36, 0.69, 6.2, 7.4, 8.2], "optB88-vdW": [-1.29, 0.53, 7.8, 8.7, 9.4], "RPBE": [-1.3, 0.57, 7.4, 8.4, 9.1], "bonds_at_the_saddle": "C–N 2.00 Å", "log10_prefactor": 13.4}, {"step": "CH3N* → CH2N* + H*", "times": "2", "rev-vdW-DF2": [-0.19, 0.52, 8.1, 8.8, 9.3], "r²SCAN+rVV10": [-0.3, 0.49, 8.4, 9.1, 9.6], "optB88-vdW": [-0.13, 0.6, 7.2, 8.1, 8.7], "RPBE": [-0.11, 0.62, 7.0, 7.9, 8.6], "bonds_at_the_saddle": "C–H 1.56 Å", "log10_prefactor": 13.4}, {"step": "CH2N* → HCN* + H*", "times": "2", "rev-vdW-DF2": [-0.84, 0.38, 10.5, 10.9, 11.3], "r²SCAN+rVV10": [-1.12, 0.27, 11.6, 11.9, 12.1], "optB88-vdW": [-0.72, 0.49, 9.3, 10.0, 10.5], "RPBE": [-0.79, 0.45, 9.7, 10.3, 10.7], "bonds_at_the_saddle": "C–H 1.45 Å", "log10_prefactor": 14.3}, {"step": "HCN* → CN* + H*", "times": "2", "rev-vdW-DF2": [-0.06, 1.19, 2.1, 4.1, 5.5], "r²SCAN+rVV10": [-0.16, 1.24, 1.5, 3.6, 5.1], "optB88-vdW": [-0.03, 1.22, 1.8, 3.8, 5.3], "RPBE": [-0.04, 1.24, 1.5, 3.6, 5.1], "bonds_at_the_saddle": "C–H 1.61 Å", "log10_prefactor": 14.5}, {"step": "CN* → C* + N*", "times": "2", "rev-vdW-DF2": [-0.63, 1.5, -2.3, 0.4, 2.3], "r²SCAN+rVV10": [-0.75, 1.57, -3.1, -0.3, 1.8], "optB88-vdW": [-0.63, 1.48, -2.1, 0.6, 2.5], "RPBE": [-0.54, 1.49, -2.2, 0.5, 2.4], "bonds_at_the_saddle": "C–N 1.85 Å", "log10_prefactor": 13.6}, {"step": "CH* → C* + H*", "times": "2", "rev-vdW-DF2": [0.11, 1.28, 0.6, 2.8, 4.4], "r²SCAN+rVV10": [0.01, 1.27, 0.7, 2.9, 4.4], "optB88-vdW": [0.17, 1.33, 0.1, 2.3, 4.0], "RPBE": [0.25, 1.32, 0.2, 2.5, 4.1], "bonds_at_the_saddle": "C–H 1.58 Å", "log10_prefactor": 14.1}, {"step": "2 C* → C2*", "times": "2", "rev-vdW-DF2": [-0.17, 1.71, -4.8, -1.7, 0.5], "r²SCAN+rVV10": [-0.07, 1.87, -6.5, -3.1, -0.7], "optB88-vdW": [-0.24, 1.65, -4.1, -1.1, 1.0], "RPBE": [-0.37, 1.5, -2.5, 0.2, 2.2], "bonds_at_the_saddle": "C–C 2.04 Å", "log10_prefactor": 13.4}, {"step": "W* → W(s)", "reaction_energy_eV": {"rev-vdW-DF2": -1.3, "r²SCAN+rVV10": -1.36, "optB88-vdW": -1.22, "RPBE": -1.2}}]}, {"dose": "chd", "sum": "5 chd(g) + 2 C2* + 14 H* + 4 N* → 5 cyclo[CH2CH2CH2CH2CHCH](g) + 4 HCN(g)", "steps": [{"step": "chd(g) → chd*", "times": "5", "rev-vdW-DF2": [-2.73, 0.0, 5.0, 4.9, 4.9], "r²SCAN+rVV10": [-3.2, 0.0, 5.0, 4.9, 4.9], "optB88-vdW": [-2.49, 0.0, 5.0, 4.9, 4.9], "RPBE": [-1.13, 0.0, 5.0, 4.9, 4.9]}, {"step": "chd* + H* → cyclo[CH2CH2CH2CHCHCH]*", "times": "5", "rev-vdW-DF2": [0.52, 0.79, 4.4, 5.9, 7.0], "r²SCAN+rVV10": [0.64, 0.9, 3.3, 5.0, 6.2], "optB88-vdW": [0.46, 0.8, 4.3, 5.8, 6.9], "RPBE": [0.39, 0.79, 4.4, 5.9, 7.0], "bonds_at_the_saddle": "C–H 1.49 Å", "log10_prefactor": 12.9}, {"step": "cyclo[CH2CH2CH2CHCHCH]* + H* → cyclo[CH2CH2CH2CH2CHCH]*", "times": "5", "rev-vdW-DF2": [0.49, 0.71, 5.1, 6.5, 7.5], "r²SCAN+rVV10": [0.61, 0.88, 3.4, 5.1, 6.3], "optB88-vdW": [0.42, 0.67, 5.5, 6.9, 7.8], "RPBE": [0.29, 0.62, 6.1, 7.3, 8.2], "bonds_at_the_saddle": "C–H 1.55 Å", "log10_prefactor": 12.8}, {"step": "cyclo[CH2CH2CH2CH2CHCH]* → cyclo[CH2CH2CH2CH2CHCH](g)", "times": "5", "rev-vdW-DF2": [1.85, 1.85, -2.4, 1.2, 3.6], "r²SCAN+rVV10": [2.24, 2.24, -6.5, -2.3, 0.7], "optB88-vdW": [1.68, 1.68, -0.5, 2.7, 4.9], "RPBE": [0.47, 0.47, 12.4, 13.1, 13.1], "log10_prefactor": 17.4}, {"step": "C2* → 2 C*", "times": "2", "rev-vdW-DF2": [0.17, 1.89, -6.3, -2.8, -0.4], "r²SCAN+rVV10": [0.07, 1.94, -6.9, -3.3, -0.8], "optB88-vdW": [0.24, 1.89, -6.3, -2.8, -0.4], "RPBE": [0.37, 1.86, -6.0, -2.6, -0.2], "bonds_at_the_saddle": "C–C 2.04 Å", "log10_prefactor": 13.8}, {"step": "C* + H* → CH*", "times": "4", "rev-vdW-DF2": [-0.11, 1.17, 1.2, 3.3, 4.8], "r²SCAN+rVV10": [-0.01, 1.26, 0.3, 2.6, 4.2], "optB88-vdW": [-0.17, 1.16, 1.3, 3.4, 4.9], "RPBE": [-0.25, 1.06, 2.4, 4.3, 5.7], "bonds_at_the_saddle": "C–H 1.58 Å", "log10_prefactor": 13.6}, {"step": "CH* + N* → HCN*", "times": "4", "rev-vdW-DF2": [0.8, 1.77, -6.0, -2.7, -0.4], "r²SCAN+rVV10": [0.92, 1.96, -8.1, -4.4, -1.9], "optB88-vdW": [0.84, 1.75, -5.8, -2.6, -0.3], "RPBE": [0.83, 1.8, -6.4, -3.0, -0.7], "bonds_at_the_saddle": "C–N 2.00 Å", "log10_prefactor": 12.8}, {"step": "HCN* → HCN(g)", "times": "4", "rev-vdW-DF2": [3.62, 3.62, -20.9, -14.3, -9.6], "r²SCAN+rVV10": [4.06, 4.06, -25.6, -18.1, -12.9], "optB88-vdW": [3.44, 3.44, -19.0, -12.7, -8.3], "RPBE": [2.87, 2.87, -12.9, -7.7, -4.0], "log10_prefactor": 17.5}]}]}, "competing_reactions": {"fastest_steps_of_each_reactant_and_ligand": {"W((CH3)3CN)2(N(CH3)2)2*": [{"step": "W((CH3)3CN)2(N(CH3)2)2* → W((CH3)3CN)2(N(CH3)2)* + N(CH3)2*", "values": "as above"}, {"step": "W((CH3)3CN)2(N(CH3)2)2* → W(CH3C(CH2)(CH3)N)((CH3)3CN)(N(CH3)2)2* + H*", "rev-vdW-DF2": [-0.68, 0.55, 8.5, 9.3, 9.8], "r²SCAN+rVV10": [-0.81, 0.58, 8.1, 9.0, 9.6], "optB88-vdW": [-0.56, 0.64, 7.5, 8.5, 9.2], "RPBE": [-0.55, 0.68, 7.1, 8.2, 8.9], "bonds_at_the_saddle": "C–H 1.51 Å", "log10_prefactor": 14.1}, {"step": "W((CH3)3CN)2(N(CH3)2)2* → W((CH3)3CN)2(CH3NCH2)(N(CH3)2)* + H*", "rev-vdW-DF2": [-1.07, 0.54, 8.3, 9.1, 9.7], "r²SCAN+rVV10": [-1.29, 0.51, 8.5, 9.3, 9.8], "optB88-vdW": [-0.92, 0.7, 6.6, 7.7, 8.5], "RPBE": [-1.03, 0.88, 4.7, 6.1, 7.1], "bonds_at_the_saddle": "C–H 1.54 Å", "log10_prefactor": 13.8}, {"step": "W((CH3)3CN)2(N(CH3)2)2* → W((CH3)3CN)2(N(CH3)2)2(g)", "rev-vdW-DF2": [4.58, 4.58, -25.4, -16.9, -10.9], "r²SCAN+rVV10": [5.2, 5.2, -32.0, -22.3, -15.5], "optB88-vdW": [4.61, 4.61, -25.8, -17.2, -11.1], "RPBE": [0.61, 0.61, 13.0, 13.1, 13.1], "log10_prefactor": 23.4}], "chd*": [{"step": "chd* → cyclo[CH2CHCHCHCHCH]* + H*", "rev-vdW-DF2": [-0.61, 0.22, 11.7, 12.0, 12.2], "r²SCAN+rVV10": [-0.75, 0.26, 11.3, 11.7, 12.0], "optB88-vdW": [-0.53, 0.22, 11.7, 12.0, 12.3], "RPBE": [-0.51, 0.22, 11.7, 12.0, 12.3], "bonds_at_the_saddle": "C–H 1.48 Å", "log10_prefactor": 14.0}, {"step": "chd* → chd(g)", "rev-vdW-DF2": [2.73, 2.73, -11.1, -6.0, -2.4], "r²SCAN+rVV10": [3.2, 3.2, -16.1, -10.1, -5.9], "optB88-vdW": [2.49, 2.49, -8.6, -3.9, -0.6], "RPBE": [1.13, 1.13, 5.9, 8.1, 9.6], "log10_prefactor": 18.0}], "(CH3)3CN*": [{"step": "(CH3)3CN* → CH3C(CH2)(CH3)N* + H*", "rev-vdW-DF2": [-0.32, 0.85, 5.2, 6.5, 7.4], "r²SCAN+rVV10": [-0.48, 0.87, 5.0, 6.4, 7.3], "optB88-vdW": [-0.18, 0.95, 4.1, 5.6, 6.7], "RPBE": [-0.12, 0.98, 3.8, 5.3, 6.4], "bonds_at_the_saddle": "C–H 1.56 Å", "log10_prefactor": 14.0}], "N(CH3)2*": [{"step": "N(CH3)2* → CH3NCH2* + H*", "values": "as above"}]}, "the_precursor_alone": {"about": "One dose and purge of the precursor on the clean face at 400 °C, in rev-vdW-DF2's simulation.", "gases_given_off_less_taken_up_per_nm2": {"H2(g)": 11, "W((CH3)3CN)2(N(CH3)2)2(g)": -0.76, "N2(g)": 0.04, "CH3C(CH2)CH3(g)": 0.0084}, "left_on_each_nm2": {"C2*": 4.5, "N*": 2.9, "C*": 0.061}, "one_of_its_routes": "W((CH3)3CN)2(N(CH3)2)2(g) → W(s) + 15 H2(g) + 6 C2* + 4 N*", "steps": [{"step": "W((CH3)3CN)2(N(CH3)2)2(g) → W((CH3)3CN)2(N(CH3)2)2*", "values": "as above"}, {"step": "W((CH3)3CN)2(N(CH3)2)2* → W((CH3)3CN)2(N(CH3)2)* + N(CH3)2*", "values": "as above"}, {"step": "W((CH3)3CN)2(N(CH3)2)* → W((CH3)3CN)2* + N(CH3)2*", "values": "as above"}, {"step": "W((CH3)3CN)2* → W(CH3C(CH2)(CH3)N)((CH3)3CN)* + H*", "values": "as above"}, {"step": "W(CH3C(CH2)(CH3)N)((CH3)3CN)* → W((CH3)3CN)* + CH3C(CH2)(CH3)N*", "values": "as above"}, {"step": "W((CH3)3CN)* → W(CH3C(CH2)(CH3)N)* + H*", "values": "as above"}, {"step": "W(CH3C(CH2)(CH3)N)* → W* + CH3C(CH2)(CH3)N*", "values": "as above"}, {"step": "CH3C(CH2)(CH3)N* → CH3C(CH3)N* + CH2*", "times": "2", "rev-vdW-DF2": [-0.38, 0.55, 8.2, 9.2, 9.8], "r²SCAN+rVV10": [-0.45, 0.53, 8.4, 9.3, 9.9], "optB88-vdW": [-0.34, 0.59, 7.8, 8.8, 9.5], "RPBE": [-0.37, 0.59, 7.7, 8.7, 9.5], "bonds_at_the_saddle": "C–C 2.09 Å", "log10_prefactor": 14.0}, {"step": "CH3C(CH3)N* → CH3C(CH2)N* + H*", "times": "2", "rev-vdW-DF2": [-0.7, 0.57, 8.0, 8.9, 9.5], "r²SCAN+rVV10": [-0.9, 0.59, 7.8, 8.7, 9.3], "optB88-vdW": [-0.58, 0.65, 7.2, 8.2, 8.9], "RPBE": [-0.59, 0.64, 7.3, 8.3, 9.0], "bonds_at_the_saddle": "C–H 1.54 Å", "log10_prefactor": 13.9}, {"step": "CH3C(CH2)N* → CH3C(CH)N* + H*", "times": "2", "rev-vdW-DF2": [-0.54, 0.35, 10.4, 10.9, 11.2], "r²SCAN+rVV10": [-0.64, 0.35, 10.4, 10.9, 11.3], "optB88-vdW": [-0.54, 0.39, 10.0, 10.6, 11.0], "RPBE": [-0.55, 0.37, 10.2, 10.7, 11.1], "bonds_at_the_saddle": "C–H 1.53 Å", "log10_prefactor": 14.0}, {"step": "CH3C(CH)N* → CH3CN* + CH*", "times": "2", "rev-vdW-DF2": [-0.93, 0.64, 7.1, 8.2, 8.9], "r²SCAN+rVV10": [-1.23, 0.55, 8.1, 9.0, 9.6], "optB88-vdW": [-0.84, 0.73, 6.1, 7.3, 8.2], "RPBE": [-0.96, 0.71, 6.3, 7.6, 8.4], "bonds_at_the_saddle": "C–C 1.91 Å", "log10_prefactor": 13.8}, {"step": "N(CH3)2* → CH3NCH2* + H*", "times": "2", "values": "as above"}, {"step": "CH3NCH2* → CH3NCH* + H*", "times": "2", "values": "as above"}, {"step": "CH3NCH* → CH3N* + CH*", "times": "2", "values": "as above"}, {"step": "CH3CN* → CH2CN* + H*", "times": "2", "rev-vdW-DF2": [0.31, 0.92, 4.6, 6.1, 7.1], "r²SCAN+rVV10": [0.25, 0.96, 4.1, 5.7, 6.8], "optB88-vdW": [0.38, 1.0, 3.7, 5.4, 6.5], "RPBE": [0.41, 1.05, 3.2, 4.9, 6.1], "bonds_at_the_saddle": "C–H 1.59 Å", "log10_prefactor": 14.1}, {"step": "CH2CN* → CHCN* + H*", "times": "2", "rev-vdW-DF2": [-0.27, 0.78, 6.0, 7.2, 8.1], "r²SCAN+rVV10": [-0.45, 0.71, 6.8, 7.9, 8.6], "optB88-vdW": [-0.16, 0.89, 4.8, 6.2, 7.2], "RPBE": [-0.13, 0.92, 4.5, 6.0, 7.0], "bonds_at_the_saddle": "C–H 1.43 Å", "log10_prefactor": 14.1}, {"step": "CHCN* → CN* + CH*", "times": "2", "rev-vdW-DF2": [-1.27, 0.35, 9.8, 10.4, 10.8], "r²SCAN+rVV10": [-1.48, 0.36, 9.7, 10.3, 10.8], "optB88-vdW": [-1.31, 0.33, 10.0, 10.6, 11.0], "RPBE": [-1.34, 0.35, 9.8, 10.4, 10.8], "bonds_at_the_saddle": "C–C 1.94 Å", "log10_prefactor": 13.5}, {"step": "CH3N* → CH2N* + H*", "times": "2", "values": "as above"}, {"step": "CH2N* → HCN* + H*", "times": "2", "values": "as above"}, {"step": "HCN* → CH* + N*", "times": "2", "rev-vdW-DF2": [-0.8, 0.97, 3.3, 5.0, 6.3], "r²SCAN+rVV10": [-0.92, 1.04, 2.6, 4.5, 5.8], "optB88-vdW": [-0.84, 0.92, 3.9, 5.5, 6.7], "RPBE": [-0.83, 0.98, 3.2, 5.0, 6.2], "bonds_at_the_saddle": "C–N 2.00 Å", "log10_prefactor": 13.6}, {"step": "CN* → C* + N*", "times": "2", "values": "as above"}, {"step": "CH2* → CH* + H*", "times": "2", "rev-vdW-DF2": [-0.88, 0.18, 11.9, 12.1, 12.2], "r²SCAN+rVV10": [-1.08, 0.09, 12.8, 12.9, 12.9], "optB88-vdW": [-0.86, 0.22, 11.4, 11.7, 11.9], "RPBE": [-0.92, 0.15, 12.2, 12.3, 12.5], "bonds_at_the_saddle": "C–H 1.46 Å", "log10_prefactor": 13.7}, {"step": "CH* → C* + H*", "times": "10", "values": "as above"}, {"step": "2 C* → C2*", "times": "6", "values": "as above"}, {"step": "2 H* → H2*", "times": "15", "rev-vdW-DF2": [1.03, 1.07, 2.5, 4.6, 6.0], "r²SCAN+rVV10": [1.21, 1.23, 0.6, 3.0, 4.8], "optB88-vdW": [1.0, 1.05, 2.8, 4.7, 6.1], "RPBE": [1.01, 1.06, 2.7, 4.7, 6.1], "bonds_at_the_saddle": "H–H 1.05 Å", "log10_prefactor": 14.0}, {"step": "H2* → H2(g)", "times": "15", "rev-vdW-DF2": [0.43, 0.43, 10.3, 11.0, 11.5], "r²SCAN+rVV10": [0.58, 0.58, 8.8, 9.7, 10.4], "optB88-vdW": [0.37, 0.37, 11.0, 11.5, 11.9], "RPBE": [0.25, 0.25, 12.2, 12.6, 12.8], "log10_prefactor": 14.8}, {"step": "W* → W(s)", "values": "as above"}]}, "by_thermodynamics": {"about": "Each reactant's most favourable overall reaction by itself or with the film, whatever its rate, among the calculated solids and this network's gases, by rev-vdW-DF2's free energy at 300 °C.", "W((CH3)3CN)2(N(CH3)2)2": {"reaction": "19 W(s) + W((CH3)3CN)2(N(CH3)2)2(g) → 4 W2N(s) + 12 WC(s) + 15 H2(g)", "electronic energy, and free energy at 200, 300 and 400 °C with each gas at 1 bar, in eV": {"rev-vdW-DF2": [-3.32, -14.01, -15.5, -17.01], "r²SCAN+rVV10": [-1.7, -12.39, -13.88, -15.39], "optB88-vdW": [-2.78, -13.46, -14.96, -16.47], "RPBE": [2.72, -7.97, -9.46, -10.97]}, "agreement": "The functionals agree on the sign at 300 °C, where they differ by up to 6.04 eV, or 45% of its mean size."}, "chd": {"reaction": "6 W(s) + chd(g) → 6 WC(s) + 4 H2(g)", "electronic energy, and free energy at 200, 300 and 400 °C with each gas at 1 bar, in eV": {"rev-vdW-DF2": [-3.24, -5.51, -5.78, -6.07], "r²SCAN+rVV10": [-2.88, -5.15, -5.43, -5.71], "optB88-vdW": [-2.98, -5.25, -5.52, -5.81], "RPBE": [-1.02, -3.29, -3.57, -3.85]}, "agreement": "The functionals agree on the sign at 300 °C, where they differ by up to 2.21 eV, or 44% of its mean size."}}, "decomposition_in_the_gas": {"method": "Single points in Gaussian bases in our DFT code, on PBE0-D3(BJ) structures, for the single steps that a search with the learned potential OrbMol-v2 found likeliest. Saddles have transition-state theory's rates, and bonds that break without one a ceiling, from rejoining at every collision. The rates are for 10 Pa of the vapour in 100 Pa of N2, and are forward ones alone, so less is lost where the products rejoin. Surfaces, chains and routes of several steps aren't counted, and can be far faster. Against 5 measured rates of silanes' and aluminium alkyls' eliminations at high pressure, the rates were off by a mean factor of 18.1 in ωB97M-V, 19.8 in PBE0-D3(BJ) and 86.0 in r²SCAN-D4. As free-energy barriers, in ωB97M-V, 8 differences between them of over 0.2 eV (0.68 on average) were 29% off, and 100% had the right sign. So ωB97M-V missed our pass mark (tenfold, with differences under 50% off and 85% right in sign). No transition metal's rate was checked, nor the slowing at low pressure. These rates aren't in the simulation.", "W((CH3)3CN)2(N(CH3)2)2": {"fastest_at_400_°C": "W((CH3)3CN)2(N(CH3)2)2 → W((CH3)3CN)2(CH3NCH2) + HN(CH3)2", "log10 of the calculated channels' forward rate per second at 200, 300 and 400 °C": {"ωB97M-V": [-10.3, -5.3, -1.9], "PBE0-D3(BJ)": [-10.3, -5.1, -1.4], "r²SCAN-D4": [-8.5, -3.5, -0.1], "ωB97M(2)": [-10.2, -5.3, -1.8]}}, "chd": {"fastest_at_400_°C": "chd → cyclo[CH2CHCHCHCHCH] + H", "doubts": ["A molecule with a ring or a multiple bond often falls apart fastest by a shift of hydrogen, a retro-ene step or its ring's opening, which the total lacks."], "log10 of a ceiling on the calculated channels' forward rate per second at 200, 300 and 400 °C": {"ωB97M-V": [-17.9, -11.9, -7.6], "PBE0-D3(BJ)": [-15.8, -10.2, -6.2], "r²SCAN-D4": [-14.8, -9.3, -5.4], "ωB97M(2)": [-18.4, -12.3, -7.9], "CCSD(T)": [-18.5, -12.3, -8.0]}}}}, "simulated_growth": {"about": "Simulated every 25 °C. Growth is the metal's atoms a nm² in the last cycle, and counts from 0.15. It's unlimited, as in chemical vapour deposition, if it's over 30 or if a dose of the precursor by itself still deposits over a quarter as much after 200 to 1,900 s of it, on the shared steps, which lack any traps or routes that this cycle's add. That deposit may then still be changing, by tenfold or more. What one reactant deposits otherwise is named at about that share, and etching is a net loss of the metal. Such rates assume an endless supply of gas. Self-limited growth needn't be saturated, since the cycle may clear the residues that stop a reactant by itself. A window is where growth is self-limited, the metal's share of the deposit is within 9 at.% of the film's, the precursor doesn't go on depositing with its residues, and no foreign solid is named. One is named only if it's favoured at the end of every dose (in unlimited growth, of the precursor's), among the elements and the incomplete set of compounds, nearly all binary, that were calculated. The face also has to hold over one atom a nm² of each of its foreign elements, even if only in whole ligands, so a solid may be favoured within a window too. Of several, the one that gains most for each of its atoms is named, though another may be more stable. Where the cycles swing, and no solid passes that test in all of them, one that passes it in over half of them is named. All four functionals put every checked deposition from a halide, a carbonyl or RuO4 too far uphill, by about half of its enthalpy's mean size, so a lack of growth, or etching, may be false even where they agree.", "doubt": "The precursor's carbon has no sink in the model's main runs, so any that stays shuts the face, and limits the growth by assumption. A lack of deposition by the precursor alone, or a window's upper end, is therefore no sign that it's stable. In the other limit, if its carbon can also become graphite with no barrier, which may be too easy, the precursor alone first goes on depositing at 450 °C in rev-vdW-DF2. Only bare C atoms and chains become graphite, so any other fragments can jam the face, and delay that by over 100 K.", "rev-vdW-DF2": {"outcomes": {"50 °C": "no growth of W, with solid WC favoured", "75 to 275 °C": "no growth of W, with solid C favoured", "300 to 650 °C": "no growth of W, with solid WC favoured"}, "°C": [100, 150, 200, 250, 300, 350, 400], "W in a cycle": [0, 0, 0, 0, 0, 0, 0], "W from the precursor alone, with no sink for its carbon": [0, 0, 0, 0, 0, 0, 0], "W from the precursor alone, if its residues can form solids, and its carbon graphite, with no barrier": [0, 0, 0, 0, 0, 0, 0.022], "C left in broken ligands by its first dose": [12, 12, 11, 10, 10, 9.5, 9.0], "at_400_°C_where_the_cycles_give_no_growth": {"left_on_each_nm2": {"C2*": 6.9, "N*": 0.17}}}, "r²SCAN+rVV10": {"outcomes": {"50 to 75 °C": "no growth of W, with solid WC favoured", "100 to 125 °C": "no growth of W, with solid C favoured", "150 °C": "no growth of W, with solid WC favoured", "175 to 325 °C": "no growth of W, with solid C favoured", "350 to 650 °C": "no growth of W, with solid WC favoured"}, "°C": [100, 150, 200, 250, 300, 350, 400], "W in a cycle": [0, 0, 0, 0, 0, 0, 0], "W from the precursor alone, with no sink for its carbon": [0, 0, 0, 0, 0, 0, 0], "W from the precursor alone, if its residues can form solids, and its carbon graphite, with no barrier": [0, 0, 0, 0, 0, 0, 0], "C left in broken ligands by its first dose": [11, 12, 11, 10, 10, 9.8, 9.5], "at_400_°C_where_the_cycles_give_no_growth": {"left_on_each_nm2": {"C2*": 6.1, "N*": 1.2}}}, "optB88-vdW": {"outcomes": {"50 to 75 °C": "no growth of W, with solid WC favoured", "100 to 275 °C": "no growth of W, with solid C favoured", "300 to 475 °C": "no growth of W, with solid WC favoured", "500 °C": "no growth of W, with solid C favoured", "525 °C": "no growth of W, with solid WC favoured", "550 to 650 °C": "no growth of W, with solid C favoured"}, "°C": [100, 150, 200, 250, 300, 350, 400], "W in a cycle": [0, 0, 0, 0, 0, 0, 0], "W from the precursor alone, with no sink for its carbon": [0, 0, 0, 0, 0, 0, 0], "W from the precursor alone, if its residues can form solids, and its carbon graphite, with no barrier": [0, 0, 0, 0, 0, 0, 0.022], "C left in broken ligands by its first dose": [9.0, 12, 11, 10, 9.8, 9.5, 8.8], "at_400_°C_where_the_cycles_give_no_growth": {"left_on_each_nm2": {"C2*": 6.6, "N*": 0.43, "C*": 0.1}, "most_limiting_step": "The face is still slowly filling with C, of which the doses remove less than they bring."}}, "RPBE": {"outcomes": {"50 °C": "no growth of W, with solid WC favoured", "75 to 100 °C": "no growth of W", "125 to 650 °C": "no growth of W, with solid WC favoured"}, "°C": [100, 150, 200, 250, 300, 350, 400], "W in a cycle": [0, 0, 0, 0, 0, 0, 0], "W from the precursor alone, with no sink for its carbon": [0, 0, 0, 0, 0, 0, 0], "W from the precursor alone, if its residues can form solids, and its carbon graphite, with no barrier": [0, 0, 0, 0, 0, 0, 0], "C left in broken ligands by its first dose": [1.1, 0.96, 1.1, 2.8, 2.0, 1.3, 0.81], "at_400_°C_where_the_cycles_give_no_growth": {"left_on_each_nm2": {"C2*": 3.4, "N*": 0.27, "C*": 0.061}}}, "rev-vdW-DF2, if every adsorbate crowds every other": {"50 to 200 °C": "no growth of W, with solid WC favoured", "225 to 250 °C": "no growth of W, with solid C favoured", "275 to 300 °C": "no growth of W, with solid WC favoured", "325 to 375 °C": "no growth of W, with solid C favoured", "400 °C": "no growth of W, with solid WC favoured", "425 °C": "no growth of W, with solid C favoured", "450 to 650 °C": "no growth of W, with solid WC favoured"}}, "one_simulated_cycle": {"about": "Cycle 100 of rev-vdW-DF2's simulation at 400 °C, on each nm². Only the largest amounts are given.", "doses": [{"dose": "W((CH3)3CN)2(N(CH3)2)2", "gases_given_off_less_taken_up": {}, "left_after_its_purge": {"C2*": 6.8, "N*": 0.18, "C*": 0.05}}, {"dose": "chd", "gases_given_off_less_taken_up": {"H2(g)": 2300, "chd(g)": -2300, "C6H6(g)": 2300}, "left_after_its_purge": {"C2*": 6.9, "N*": 0.17}}]}, "simulated_window_up_to_400_°C": {"rev-vdW-DF2": "none", "r²SCAN+rVV10": "none", "optB88-vdW": "none", "RPBE": "none", "agreement": "No functional has one.", "rev-vdW-DF2, if every adsorbate crowds every other": "none"}}